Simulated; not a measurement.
{"formula": "HoTaO4", "space_group": "C2/c", "property": "infrared spectrum", "method": {"name": "r²SCAN, from the harmonic vibrations at Γ and the Born charges", "program": "our DFT code", "known_error": "In our tests of r²SCAN on 200 measured infrared and Raman lines of 41 crystals, half of the frequencies were within 1.6% and nine in ten within 7%, soft ones worst, but no intensity was compared with a measurement; none of those tests used our PAW files with 4f in the core."}, "notes": ["By symmetry, the optical modes are 8Ag + 10Bg, seen in Raman spectra alone; and 7Au + 8Bu, seen in infrared spectra alone.", "Only a few kinds of bond are examined in naming a mode's motion, so it may also stretch others.", "The lines are at their harmonic, transverse frequencies. Stability away from Γ wasn't calculated. Intensities are areas, averaged over directions and for a mole of the formula as it's written. A relative one has the largest as 100, and is null where symmetry forbids the line. Brackets give the direction of the field that is absorbed. Only the main shares of the kinetic energy are given.", "The values leave out spin–orbit coupling.", "The remaining notes are on the crystal's structure and ground state.", "Ho is calculated as trivalent, with its 4f electrons held in the core, so their moment and levels are left out. Its PAW file is pslibrary's, regenerated with an added f projector that was set by agreement with VASP.", "The gap in r²SCAN is usually too narrow, but the 4f levels that are left out, above all Pr's and Tb's, can really lie inside a wide gap, and make the real one narrower still.", "The ground state's values with spin–orbit coupling are our DFT code's without it, plus the changes that VASP finds in r²SCAN, since our DFT code can't add it with our PAW files that hold 4f electrons in the core."], "caution": "Some of these results are doubtful; see the notes after them.", "structure": {"cell": {"a": 6.963, "b": 10.901, "c": 5.048, "beta": 130.83}, "sites": [["Ho", "4e", 0, 0.1312, 0.25], ["Ta", "4e", 0, 0.6026, 0.25], ["O", "8f", 0.1587, 0.2894, 0.6604], ["O", "8f", 0.2442, 0.4687, 0.2133]], "relaxed_in": "r²SCAN", "starting_structure": "a calculated one from the Materials Project"}, "values": {"infrared_active_lines": 15, "strongest_line_cm-1": 550, "its_intensity_km_per_mol": 1265, "total_intensity_km_per_mol": 5792, "highest_polar_longitudinal_frequency_cm-1": 834, "lines": [{"frequency_cm-1": 108, "symmetry": "Ag", "relative_intensity": null, "raman_active": true, "kinetic_energy": "Ta 53%, Ho 37%"}, {"frequency_cm-1": 109, "symmetry": "Bg", "relative_intensity": null, "raman_active": true, "kinetic_energy": "Ho 61%, Ta 36%"}, {"frequency_cm-1": 128, "symmetry": "Bg", "relative_intensity": null, "raman_active": true, "kinetic_energy": "Ho 79%, Ta 20%"}, {"frequency_cm-1": 134, "symmetry": "Au (∥ b)", "relative_intensity": 1, "raman_active": false, "kinetic_energy": "Ho 54%, Ta 42%"}, {"frequency_cm-1": 160, "symmetry": "Bu (⊥ b)", "relative_intensity": 6, "raman_active": false, "kinetic_energy": "Ta 43%, Ho 29%, O 28%"}, {"frequency_cm-1": 170, "symmetry": "Bu (⊥ b)", "relative_intensity": 53, "raman_active": false, "kinetic_energy": "O 68%, Ho 19%", "motion": "bends TaO₄ groups"}, {"frequency_cm-1": 170, "symmetry": "Bg", "relative_intensity": null, "raman_active": true, "kinetic_energy": "Ta 51%, Ho 41%"}, {"frequency_cm-1": 173, "symmetry": "Bu (⊥ b)", "relative_intensity": 20, "raman_active": false, "kinetic_energy": "O 46%, Ho 42%"}, {"frequency_cm-1": 179, "symmetry": "Ag", "relative_intensity": null, "raman_active": true, "kinetic_energy": "Ho 61%, Ta 28%"}, {"frequency_cm-1": 189, "symmetry": "Bu (⊥ b)", "relative_intensity": 8, "raman_active": false, "kinetic_energy": "O 56%, Ho 25%, Ta 19%"}, {"frequency_cm-1": 193, "symmetry": "Bg", "relative_intensity": null, "raman_active": true, "kinetic_energy": "Ta 71%, Ho 16%", "motion": "shifts TaO₄ groups"}, {"frequency_cm-1": 240, "symmetry": "Ag", "relative_intensity": null, "raman_active": true, "kinetic_energy": "O 99%", "motion": "turns TaO₄ groups"}, {"frequency_cm-1": 257, "symmetry": "Au (∥ b)", "relative_intensity": 37, "raman_active": false, "kinetic_energy": "O 92%", "motion": "bends TaO₄ groups"}, {"frequency_cm-1": 293, "symmetry": "Au (∥ b)", "relative_intensity": 7, "raman_active": false, "kinetic_energy": "O 99%", "motion": "turns TaO₄ groups"}, {"frequency_cm-1": 327, "symmetry": "Ag", "relative_intensity": null, "raman_active": true, "kinetic_energy": "O 91%", "motion": "bends TaO₄ groups"}, {"frequency_cm-1": 335, "symmetry": "Bg", "relative_intensity": null, "raman_active": true, "kinetic_energy": "O 95%", "motion": "turns TaO₄ groups"}, {"frequency_cm-1": 345, "symmetry": "Bu (⊥ b)", "relative_intensity": 29, "raman_active": false, "kinetic_energy": "O 96%", "motion": "turns TaO₄ groups"}, {"frequency_cm-1": 346, "symmetry": "Ag", "relative_intensity": null, "raman_active": true, "kinetic_energy": "O 99%", "motion": "bends TaO₄ groups"}, {"frequency_cm-1": 379, "symmetry": "Bg", "relative_intensity": null, "raman_active": true, "kinetic_energy": "O 92%", "motion": "turns TaO₄ groups"}, {"frequency_cm-1": 398, "symmetry": "Bu (⊥ b)", "relative_intensity": 19, "raman_active": false, "kinetic_energy": "O 97%", "motion": "turns TaO₄ groups"}, {"frequency_cm-1": 427, "symmetry": "Bg", "relative_intensity": null, "raman_active": true, "kinetic_energy": "O 99%", "motion": "bends TaO₄ groups"}, {"frequency_cm-1": 441, "symmetry": "Au (∥ b)", "relative_intensity": 36, "raman_active": false, "kinetic_energy": "O 94%", "motion": "bends TaO₄ groups"}, {"frequency_cm-1": 453, "symmetry": "Bg", "relative_intensity": null, "raman_active": true, "kinetic_energy": "O 100%", "motion": "bends TaO₄ groups"}, {"frequency_cm-1": 488, "symmetry": "Ag", "relative_intensity": null, "raman_active": true, "kinetic_energy": "O 99%", "motion": "bends TaO₄ groups"}, {"frequency_cm-1": 550, "symmetry": "Bu (⊥ b)", "relative_intensity": 100, "raman_active": false, "kinetic_energy": "O 86%", "motion": "stretches Ta–O antisymmetrically"}, {"frequency_cm-1": 552, "symmetry": "Au (∥ b)", "relative_intensity": 4, "raman_active": false, "kinetic_energy": "O 99%", "motion": "bends TaO₄ groups"}, {"frequency_cm-1": 645, "symmetry": "Au (∥ b)", "relative_intensity": 43, "raman_active": false, "kinetic_energy": "O 96%", "motion": "stretches Ta–O antisymmetrically"}, {"frequency_cm-1": 663, "symmetry": "Bu (⊥ b)", "relative_intensity": 87, "raman_active": false, "kinetic_energy": "O 92%", "motion": "stretches Ta–O antisymmetrically"}, {"frequency_cm-1": 669, "symmetry": "Bg", "relative_intensity": null, "raman_active": true, "kinetic_energy": "O 96%", "motion": "stretches Ta–O antisymmetrically"}, {"frequency_cm-1": 673, "symmetry": "Ag", "relative_intensity": null, "raman_active": true, "kinetic_energy": "O 94%", "motion": "stretches Ta–O antisymmetrically"}, {"frequency_cm-1": 710, "symmetry": "Bg", "relative_intensity": null, "raman_active": true, "kinetic_energy": "O 94%", "motion": "stretches Ta–O antisymmetrically"}, {"frequency_cm-1": 803, "symmetry": "Au (∥ b)", "relative_intensity": 9, "raman_active": false, "kinetic_energy": "O 100%", "motion": "stretches Ta–O symmetrically"}, {"frequency_cm-1": 823, "symmetry": "Ag", "relative_intensity": null, "raman_active": true, "kinetic_energy": "O 98%", "motion": "stretches Ta–O"}]}, "ground_state": {"method": "r²SCAN", "program": "our DFT code", "energy_above_hull_meV_per_atom": 0, "magnetic_order_without_4f_moments": "none"}, "notes_on_the_results": {"notes": ["The second strongest line, at 663 cm⁻¹, is 87% as strong as the strongest, so a small error could make them change places.", "The Born charges, as means over directions and each element's atoms, are 4.18 for Ho, 5.52 for Ta and −2.42 for O. A line's dipole needn't follow from the mean Born charges, since their principal values run from 4.54 to 6.64 for Ta and from −3.97 to −1.34 for O."]}, "run_times": {"this_property": ["Our DFT code, r²SCAN DFPT Γ-point phonons, permittivity and Born charges with their ground state (12 atoms, 75 k-points, 144-point k-mesh for the field's response in a reduced basis, 672-point k-mesh for the sum of the electric susceptibility): 11 min on 4 vCPUs (Intel Xeon 6975P-C)."]}}